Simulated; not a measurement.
{"formula": "TcOF2", "space_group": "Pnna", "property": "orbital make-up of the electronic states", "method": {"name": "r²SCAN, with Löwdin's projections of the states", "program": "our DFT code", "known_error": "In our tests on 61 crystals, our DFT code and VASP agreed within 0.05 eV on a centre and 1 point on a share nine times in ten, but another choice of orbitals often changes a share by 10 to 60% of itself, and typically moves a centre by 0.1 eV, or by 0.3 for an early metal's d and 0.7 for a metal's p."}, "notes": ["Our DFT code projects the states on free atoms' orbitals, made orthogonal by Löwdin's method, and our own script averages over energy, so counts and shares are approximate.", "A shell's centre is the mean energy of the middle 80% of its filled states, over all its element's atoms, and its marks are the means around their 10% and 90% points. Its count includes its share of the bonds, so a formally empty shell has one too.", "What a shell has below the lowest energy that is counted, as in the 2s bands of N, O and F, is left out, so its count can be short.", "Energies are from the valence-band top, and states are counted down to −12 eV. A shell may have gaps between its marks, so its centre is a mean and needn't be a level. Weight in a distant band can pull a mark far out, and the centre too.", "The shares of the highest filled and the lowest empty state are means over any states that are degenerate with them. Those within 0.3 eV can differ, since a flatter band nearby can outweigh that state.", "The rest of the states lies in shells that aren't named, such as most elements' outer s, or in no orbital, as between the atoms. Most metals' empty p shells aren't projected on, so their neighbours' counts and shares take in part of that weight.", "The remaining notes are on the crystal's structure and ground state.", "r²SCAN can choose the wrong magnetic order, or give one to a crystal that really has none."], "caution": "The crystal's structure or ground state is in some doubt; see the notes after the results.", "values": {"filled_shells": {"Tc 4d": {"electrons_per_atom": 4.7, "centre_eV": -3.88, "lower_mark_eV": -7.7, "upper_mark_eV": -0.7}, "O 2p": {"electrons_per_atom": 4.7, "centre_eV": -4.78, "lower_mark_eV": -7.3, "upper_mark_eV": -1.8}, "F 2p": {"electrons_per_atom": 5.5, "centre_eV": -5.97, "lower_mark_eV": -7.6, "upper_mark_eV": -4.3}}, "shares_within_0.3_eV_of_the_valence_band_top_percent": {"Tc 4d": 58, "O 2p": 35, "F 2p": 6, "the rest": 2}, "shares_within_0.3_eV_of_the_conduction_band_bottom_percent": {"Tc 4d": 79, "O 2p": 10, "F 2p": 8, "the rest": 3}, "shares_of_the_highest_filled_state_percent": {"Tc 4d": 55, "O 2p": 38, "F 2p": 6, "the rest": 1}, "shares_of_the_lowest_empty_state_percent": {"Tc 4d": 80, "O 2p": 11, "F 2p": 5, "the rest": 4}}, "structure": {"cell": {"a": 5.384, "b": 4.898, "c": 8.553}, "sites": [["Tc", "4c", 0.25, 0, 0.1053], ["O", "4d", 0.1375, 0.25, 0.25], ["F", "8e", 0.0696, 0.2053, 0.9222]], "relaxed_in": "r²SCAN", "starting_structure": "a calculated one from the Alexandria database"}, "ground_state": {"method": "r²SCAN", "program": "our DFT code", "energy_above_hull_meV_per_atom": 76, "magnetic_order": "antiferromagnetic"}, "notes_on_the_results": {"notes": ["The remaining notes are on the crystal's structure and ground state.", "The crystal lies 76 meV per atom above another structure of this formula, one from our own calculations in space group Cc.", "Without a U, the gap in r²SCAN of a compound with moments on an open d shell can be several times too narrow."]}, "run_times": {"this_property": ["Our DFT code, r²SCAN single point with density of states (16 atoms, 75 k-points, 924-point k-mesh for the density of states, spin-polarised): 2.0 min on 16 vCPUs (Intel Xeon)."]}}